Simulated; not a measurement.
{"formula": "Y2V2O7", "space_group": "Fd-3m", "property": "quasiparticle band gap", "method": {"name": "G₀W₀ from HSE06, without phonons or spin–orbit coupling, but for the values that name the coupling", "program": "VASP 6.6.1", "known_error": "In our tests on 15 magnetic insulators of 3d metals, G₀W₀ from HSE06 was within 0.45 eV of the measured gap, mostly an optical one, in five of divalent manganese, and 0.8 to 1.8 eV too wide in the others, but in one more, which r²SCAN leaves nearly without a gap, it was 1.1 eV too narrow."}, "notes": ["The d orbitals of V are filled as in the ground state, but neither HSE06 nor G₀W₀ has a U.", "The least direct gap is taken within one spin.", "HSE06 can hold up moments and open a false gap in a compound that is really a metal, as many with one d electron or a mixed valence are.", "VASP gives the quasiparticle levels, in the ground state's magnetic order, and our own scripts extrapolate them in k-points and basis and interpolate them between k-points.", "The remaining notes are on the crystal's structure and ground state.", "r²SCAN+U can choose the wrong magnetic order, or give one to a crystal that really has none.", "A U can give moments to a compound with one d electron that really has none, as it does the metal SrVO₃, and VO₂, whose ions really pair."], "caution": "The crystal's structure or ground state is in some doubt; see the notes after the results.", "values": {"band_gap_eV": 2.17, "gap_type": "indirect", "valence_top_at": "W", "conduction_bottom_at": "Γ", "least_direct_gap_eV": 2.35, "least_direct_gap_at": "Γ", "numerical_error_eV": 0.14, "band_gap_with_spin_orbit_eV": 2.17, "band_gap_in_HSE06_eV": 2.04, "distance_between_the_two_spins'_valence_tops_eV": 1.26, "distance_between_the_two_spins'_conduction_bottoms_eV": 0.75, "quasiparticle_weight_at_valence_top": 0.74, "quasiparticle_weight_at_conduction_bottom": 0.75}, "structure": {"origin_choice": 2, "cell": {"a": 10.002}, "sites": [["Y", "16c", 0, 0, 0], ["V", "16d", 0.5, 0.5, 0.5], ["O", "8a", 0.125, 0.125, 0.125], ["O", "48f", 0.4201, 0.125, 0.125]], "relaxed_in": "r²SCAN+U (U = 1 eV on V)", "starting_structure": "a calculated one from the Materials Project"}, "ground_state": {"method": "r²SCAN+U", "program": "our DFT code", "energy_above_hull_meV_per_atom": 40, "band_gap_eV": 0.48, "magnetic_order": "ferromagnetic"}, "notes_on_the_results": {"notes": ["Both edges belong to the majority spin.", "The valence top of the majority spin lies 1.26 eV above the other spin's, and the conduction bottom of the majority spin lies 0.75 eV below the other spin's. The two bottoms lie 1.01 eV apart in r²SCAN+U and 0.84 eV apart in HSE06.", "By their charge within the atoms' spheres, the states at the top are 58% V d and 29% O p, and those at the bottom 83% V d. Those at the other spin's bottom are 82% V d. In these runs HSE06's own gap is 2.04 eV. The electrons' permittivity ε∞, in the RPA on HSE06's orbitals, is 4.8 on the finest mesh. The quasiparticles' weights Z are 0.74 at the top and 0.75 at the bottom.", "Convergence: meshes of 4 and 32 k-points, with the screening and the empty bands cut off at 100 eV, put the two edge states 1.99 eV apart. Extrapolating the mesh changes that by 0.00 eV, and extrapolating the basis by +0.18 eV. These steps are numerical, and only their sum is G₀W₀'s gap. The basis's effect was found by G₀W₀ from r²SCAN+U on a coarse mesh, with cutoffs of up to 340 eV, and carried to these states by a fit on their orbitals. The gap's numerical error is about ±0.14 eV, mostly from the basis. The error of the conduction bottoms' distance is about ±0.12 eV.", "With spin–orbit coupling and the spins along c, the gap is 2.17 eV and the two spins' conduction bottoms lie 0.77 eV apart. The shifts are those of like states in self-consistent r²SCAN+U, at the edges' k-points and others near them in energy. That run has a U of 4 eV, starts from the collinear filling of the d orbitals, and tries no other.", "The remaining notes are on the crystal's structure and ground state.", "Learned potentials relaxed some other structures of this formula and put them higher, and DFT didn't calculate them, so one may still be lower."]}, "run_times": {"this_property": ["VASP, G₀W₀@HSE06 quasiparticle energies with ground states in r²SCAN+U and HSE06 (22 atoms, 4 k-points, 656 bands, 100 eV screening cutoff, spin-polarised): 40 min on 16 vCPUs (AMD EPYC).", "VASP, G₀W₀@HSE06 quasiparticle energies with ground states in r²SCAN+U and HSE06 (22 atoms, 32 k-points, 672 bands, 100 eV screening cutoff, spin-polarised): 5.8 h on 32 vCPUs (AMD EPYC).", "VASP, G₀W₀@r²SCAN+U quasiparticle energies with their ground state (22 atoms, 1 k-point, 656 bands, 100 eV screening cutoff, spin-polarised): 7.0 min on 16 vCPUs (AMD EPYC).", "VASP, G₀W₀@r²SCAN+U quasiparticle energies with their ground state, 2 runs (22 atoms, 1 k-point, spin-polarised): 22 min (2,464 bands, 260 eV screening cutoff) and 48 min (3,648 bands, 340 eV screening cutoff) on 32 vCPUs.", "VASP, r²SCAN+U band energies with and without spin–orbit coupling, including their ground state (22 atoms, 1 k-point, spin-polarised): 45 min on 16 vCPUs (AMD EPYC).", "Together these used 249 vCPU-hours."]}}